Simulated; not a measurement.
{"formula": "YGaSn", "space_group": "P3m1", "property": "orbital make-up of the electronic states", "method": {"name": "r²SCAN, with Löwdin's projections of the states", "program": "our DFT code", "known_error": "In our tests on 61 crystals, our DFT code and VASP agreed within 0.05 eV on a centre and 1 point on a share nine times in ten, but another choice of orbitals often changes a share by 10 to 60% of itself, and typically moves a centre by 0.1 eV, or by 0.3 for an early metal's d and 0.7 for a metal's p."}, "notes": ["Our DFT code projects the states on free atoms' orbitals, made orthogonal by Löwdin's method, and our own script averages over energy, so counts and shares are approximate.", "A shell's centre is the mean energy of the middle 80% of its filled states, over all its element's atoms, and its marks are the means around their 10% and 90% points. Its count includes its share of the bonds, so a formally empty shell has one too.", "Energies are from the Fermi level, and states are counted down to −17 eV. A shell may have gaps between its marks, so its centre is a mean and needn't be a level. Weight in a distant band can pull a mark far out, and the centre too.", "Densities of states are of both spins, and are converged to about 5%, except beside narrow peaks and in dips. Those at the Fermi level are averaged over about 0.1 eV, so beside a steep edge they take in its tail.", "The rest of the states lies in shells that aren't named, such as most elements' outer s, or in no orbital, as between the atoms. Most metals' empty p shells aren't projected on, so their neighbours' counts and shares take in part of that weight.", "The d shell of Y is wide enough to take in part of the neighbours' states, so its weight in the filled states and at the Fermi level can be too high.", "These states are calculated without spin–orbit coupling, which would split Sn 5p."], "structure": {"cell": {"a": 4.332, "c": 4.491}, "sites": [["Y", "1a", 0, 0, 0], ["Ga", "1b", "1/3", "2/3", 0.3404], ["Sn", "1c", "2/3", "1/3", 0.5623]], "relaxed_in": "r²SCAN", "starting_structure": "a calculated one from the Alexandria database"}, "values": {"filled_shells": {"Y 4d": {"electrons_per_atom": 2.1, "centre_eV": -2.71, "lower_mark_eV": -7.4, "upper_mark_eV": -0.8}, "Ga 4s": {"electrons_per_atom": 1.1, "centre_eV": -7.27, "lower_mark_eV": -10.2, "upper_mark_eV": -3.4}, "Ga 4p": {"electrons_per_atom": 2.2, "centre_eV": -3.68, "lower_mark_eV": -8.6, "upper_mark_eV": -1.5}, "Sn 5s": {"electrons_per_atom": 1.2, "centre_eV": -8.37, "lower_mark_eV": -10.4, "upper_mark_eV": -4.6}, "Sn 5p": {"electrons_per_atom": 2.8, "centre_eV": -3.43, "lower_mark_eV": -7.3, "upper_mark_eV": -1.4}}, "states_at_the_fermi_level_per_eV_per_atom": 0.049, "mean_states_per_eV_per_atom_in_ranges_from_the_fermi_level": {"−1.5 to 0 eV": 0.26, "−0.3 to 0 eV": 0.053, "0 to 0.3 eV": 0.088, "0 to 1.5 eV": 0.62}, "shares_at_the_fermi_level_percent": {"Y 4d": 53, "Sn 5p": 23, "Ga 4p": 15, "Ga 4s": 4, "Sn 5s": 2, "the rest": 2}, "states_at_the_fermi_level_per_eV_per_atom_of_its_element": {"Y 4d": 0.077, "Ga 4s": 0.006, "Ga 4p": 0.022, "Sn 5s": 0.004, "Sn 5p": 0.034}}, "ground_state": {"method": "r²SCAN", "program": "our DFT code", "energy_above_hull_meV_per_atom": 81, "magnetic_order": "none"}, "notes_on_the_results": {"notes": ["Within 1.5 eV of the Fermi level the density of states, per eV and atom and averaged over about 0.1 eV, is highest (1.06) at +1.05 eV. Within 1.5 eV of the Fermi level it is lowest (0.031) at −0.05 eV."]}, "run_times": {"this_property": ["Our DFT code, r²SCAN single point with density of states (3 atoms, 800 k-points, 4,860-point k-mesh for the density of states): 55 s on 4 vCPUs (Intel Xeon)."]}}